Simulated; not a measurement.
{"subject": "Diffusion of one Mo adatom on W(110) with Co in a quarter of its top layer", "series": ["Adatoms on W(110) with Co in a quarter of its top layer, in which the adatom changes", "Mo adatoms on W(110), with a solute in a quarter of its top layer, in which the solute changes"], "substrate": "The cell has Co₄W₆₀ and one adatom, in 10.93 × 10.93 Å at 109°, and is 22.2 Å high. It was cut from the bcc crystal (a = 3.154 Å in PBEsol), with close-packed rows along x, and its lowest 32 atoms are held. The added element's arrangement is a chosen model, p(2×2), and wasn't compared with others, such as mixed, clustered or misfitted ones. In PBEsol the slab's moments of over 0.3 μB are all parallel. The clean slab was relaxed in each semilocal method, also from one random shake, which found nothing lower by over 0.02 eV. No other reconstruction was tried, whatever the real face does.", "method": {"PBEsol": "Plane-wave PAW in the DFT code, with a cutoff of 420 eV (the middle of a smooth one), 3 × 3 k-points centred on Γ, Gaussian smearing of 0.15 eV extrapolated to zero, and a dipole correction. Spin is collinear, with a free moment. Each site and saddle is converged to 0.03 eV/Å on DFT's own forces, and each saddle's DFT curvature along its path is negative or nearly zero, unless a doubt says otherwise. Forces had an SCF tolerance of 1e-6 eV an atom, which is looser than the default. Each energy had the default, and the program's search for lower electronic states. In a magnetic slab that search keeps the order of the slab's moments.", "r²SCAN+rVV10": "Converged in the same way at its own lattice constant (+0.2%), with a cutoff of 510 eV. Its points began at PBEsol's, and it had no search of its own for other sites or paths.", "RPBE": "Converged in the same way at its own lattice constant (+1.4%), with a cutoff of 420 eV. Its points began at PBEsol's, and it had no search of its own for other sites or paths.", "search": "The learned potential PET-OMat-S v1.0.0, corrected to this case's 28 PBEsol points, proposed the structures. From 14 unlike places it found 3 sites and traced 7 paths between sites, and 3 exchanges with one surface atom, of which DFT followed the lowest if it came within about 0.6 eV of the hops. Every energy here is DFT's, but which sites a saddle joins, and the stability of each point in other directions, rest on that corrected potential.", "left_out": "The energies have no zero-point or thermal part, and no spin–orbit coupling. The cell is neutral, and the surface has no defects but those named."}, "known_errors": ["No measurement on a strained, capped, alloyed or partly covered metal was compared. Against 87 measured barriers on flat faces, mostly of metals, r²SCAN+rVV10's median error is 26% (0.08 eV), more often too high than too low, which misses our mark of 20%. Between cases that share an adatom or a substrate and differ by over 0.1 eV, it has the right order in 169 of 186 pairs, with a mean error of 47% of the mean difference. The measurements have errors too, and those of different laboratories sometimes differ severalfold. On the 67 that all three have, the median errors are 25% in r²SCAN+rVV10, 26% in PBEsol and 19% in RPBE.", "Against 26 measured adsorption energies of metal atoms, nearly all on metals, r²SCAN+rVV10's median error is 26% (0.53 eV; always guessing the measured median gives 15%), and it binds too strongly in 21. That misses our mark of 10%.", "A harder search from other starts, begun on another potential, was made for 24 random cases of this sort. It changed none of 31 barriers by over 0.03 eV, and 2 more had a value in only one of the searches. Rearranged structures are only met by chance, and it met one over 0.1 eV below the usual search's lowest in 1 of those cases. In one its lowest site was 1.6 eV (20%) higher.", "In 15 random cases on flat metals, two more layers with a finer k-mesh and more vacuum changed barriers by a mean of 0.01 eV (2% of their mean size) and at most 0.03 eV, and adsorption energies by a mean of 0.04 eV (1% or less of their mean size) and at most 0.14 eV. In 1 case the larger cell gave no barrier. In one more the two cells' lowest sites were unlike structures, 2.8 eV apart.", "In 11 random cases on flat metals, a wider cell changed barriers by a mean of 0.01 eV (3% of their mean size) and at most 0.07 eV, and adsorption energies by a mean of 0.04 eV (1% of their mean size) and at most 0.11 eV. In one more the two cells' lowest sites were unlike structures, 1.1 eV apart."], "meanings": "An adsorption energy is from the clean slab and the free atom, and is negative where the atom binds. A barrier for hopping is the highest saddle on the lowest route that was found from the adatom's lowest site to a copy of it, less that site's energy. A structure counts as rearranged, and not as a site, if an atom of the slab has left its place, or if the adatom lies over 2 Å below where it would touch the slab from above (by covalent radii). In an exchange the adatom takes a surface atom's place, and that atom becomes the adatom. Its barrier also counts from the lowest site.", "energies_eV": {"barrier for hopping, in the easiest direction": {"PBEsol": 1.392, "r²SCAN+rVV10": 1.037, "RPBE": 1.11}, "barrier for exchange with a surface atom": {"PBEsol": 1.472, "r²SCAN+rVV10": 2.042, "RPBE": 1.687}, "adsorption energy": {"PBEsol": -6.514, "r²SCAN+rVV10": -5.303, "RPBE": -5.147}}, "agreement_between_methods": ["The barrier for hopping spans 0.355 eV among these 3 methods, or 30% of their mean size.", "The adsorption energy spans 1.367 eV among these 3 methods, or 24% of their mean size.", "Of the easiest hop and exchange, the easiest hop is lower in PBEsol, r²SCAN+rVV10 and RPBE.", "They agree on the sign of each energy that more than one of them gives."], "rates_per_second": {"about": "At 25, 100, 250 and 400 °C, for crossing one copy of that saddle from the site that its barrier counts from, by transition-state theory with no tunnelling or recrossing. Every method takes PBEsol's prefactors, which treat the adatom alone, on a held slab, as a quantum harmonic oscillator. The prefactors haven't been checked against measurements, and an error of 0.1 eV in a barrier changes a rate 49-fold at 25 °C and 5.6-fold at 400 °C.", "hopping, in the easiest direction": {"prefactor": "3.1e12, 3.1e12, 3.1e12, 3.1e12 (from vibrations of 3.5, 4.3 and 6.4 THz at the site, and 4.2 and 7.4 THz across the saddle)", "PBEsol": "9.2e-12, 5.0e-7, 1.2e-1, 1.2e2", "r²SCAN+rVV10": "9.3e-6, 3.1e-2, 3.2e2, 5.4e4", "RPBE": "5.4e-7, 3.2e-3, 6.3e1, 1.5e4", "fastest_over_slowest": "1.0e6, 6.2e4, 2.6e3, 4.5e2"}, "exchange with a surface atom": {"prefactor": "3.1e12, 3.1e12, 3.1e12, 3.1e12 (assumed to be that for hopping in the easiest direction, so these rates may be tenfold off or more)", "PBEsol": "4.1e-13, 4.1e-8, 2.1e-2, 3.0e1", "r²SCAN+rVV10": "9.5e-23, 8.2e-16, 6.7e-8, 1.6e-3", "RPBE": "9.5e-17, 5.1e-11, 1.8e-4, 7.3e-1", "fastest_over_slowest": "4.3e9, 5.0e7, 3.1e5, 1.9e4"}}, "routes_in_PBEsol": {"barrier for hopping, in the easiest direction": "Routes of this height span the whole plane. On the corrected potential one of them has 3 moves, of 1.8, 0.5 and 3.2 Å, and advances by (5.5, 0.0) Å.", "barrier for exchange with a surface atom": "On the corrected potential the W atom that is pushed out ends 4.5 Å from where the adatom was."}, "sites_and_saddles_in_PBEsol": {"lowest site": {"place": "0.3 Å from a long bridge (the lattice's own site)", "nearest_neighbours_A": "1 Co at 2.27, 1 W at 2.50, 2 W at 2.59", "height_over_the_clean_slab's_outermost_atom_A": 1.48, "most_displaced_atom_of_the_slab": "Co, by 0.32 Å", "adatom's_Bader_charge_e": 0.02, "adatom's_Hirshfeld_moment_muB_along_the_top_layer's": -0.02, "change_in_the_work_function_eV": -0.34, "atoms_around_the_adatom_A": "Mo 0.00 0.00 0.00; Co -0.94 -1.33 -1.58; W 1.17 1.65 -1.46; W -1.60 1.45 -1.43; W 1.91 -1.02 -1.43; W 0.15 0.21 -3.56; W -3.47 -1.08 -1.48; W 0.14 -3.63 -1.48"}, "saddle of the hop": {"energy_over_the_lowest_site_eV": 1.392, "place": "a short bridge", "nearest_neighbours_A": "1 W at 2.32, 1 W at 2.38", "height_over_the_clean_slab's_outermost_atom_A": 1.86, "most_displaced_atom_of_the_slab": "W, by 0.13 Å", "adatom's_Bader_charge_e": -0.02, "adatom's_Hirshfeld_moment_muB_along_the_top_layer's": 0.03, "change_in_the_work_function_eV": -0.38, "adatom's_rough_share_of_the_motion_along_the_path": 0.92, "atoms_around_the_adatom_A": "Mo 0.00 0.00 0.00; W 0.52 -1.33 -1.82; W -0.37 1.43 -1.87; W 2.31 1.23 -1.77; Co -2.17 -1.22 -1.96; W -3.08 1.33 -1.82; Co 3.31 -1.24 -2.04; W -1.27 0.03 -4.00"}, "saddle of the exchange": {"energy_over_the_lowest_site_eV": 1.472, "nearest_neighbours_A": "1 W at 2.30, 1 Co at 2.30, 1 W at 2.60", "height_over_the_clean_slab's_outermost_atom_A": 0.19, "most_displaced_atom_of_the_slab": "W, by 1.68 Å, with its neighbours 1 Co at 2.18, 1 Mo at 2.30, 1 W at 2.73 Å", "adatom's_Bader_charge_e": 0.04, "adatom's_Hirshfeld_moment_muB_along_the_top_layer's": -0.01, "change_in_the_work_function_eV": -0.06, "adatom's_rough_share_of_the_motion_along_the_path": 0.24, "atoms_around_the_adatom_A": "Mo 0.00 0.00 0.00; W 0.63 -2.12 0.64; Co -1.08 2.00 -0.34; W 0.98 0.57 -2.34; W 1.97 1.94 -0.18; W -2.68 -0.81 -0.17; W 2.81 -0.68 -0.15; W -1.77 0.49 -2.31; W -0.81 -2.07 -2.19; W 1.85 -2.04 -2.21; W -1.77 -3.41 -0.14; W 0.07 3.12 -2.30; W -3.61 1.75 -0.15; Co 1.00 -4.01 -0.37"}, "end of the exchange": {"nearest_neighbours_A": "1 W at 2.56, 1 W at 2.68, 1 W at 2.71, 1 W at 2.79, 1 W at 2.80, 1 Co at 2.85, 1 Co at 2.87, 1 W at 3.02", "height_over_the_clean_slab's_outermost_atom_A": 0.07, "most_displaced_atom_of_the_slab": "W, by 2.68 Å, with its neighbours 1 Co at 2.26, 1 W at 2.51, 1 Mo at 2.56, 1 W at 2.59 Å", "place": "in the place of the atom that it pushed out", "adatom's_Bader_charge_e": 0.21, "adatom's_Hirshfeld_moment_muB_along_the_top_layer's": -0.01, "change_in_the_work_function_eV": -0.32, "atoms_around_the_adatom_A": "Mo 0.00 0.00 0.00; W 1.60 -1.42 1.41; W -0.96 -1.25 -2.17; W 0.84 1.39 -2.16; W -2.79 0.07 -0.06; W 2.79 0.24 -0.05; Co 0.67 -2.77 -0.16; Co -0.98 2.68 -0.26; W 1.75 -1.21 -2.14; W -1.87 -2.51 -0.06; W -1.89 1.34 -2.17; W 1.70 2.72 -0.05"}}, "clean_surface": {"work_function_eV": {"PBEsol": 4.74, "r²SCAN+rVV10": 4.82, "RPBE": 4.51}, "top_layer's_d_band_centre_from_the_Fermi_level_eV": {"PBEsol": {"Co": -1.2, "W": -0.06}}, "largest_Hirshfeld_moment_of_an_atom_muB": {"PBEsol": 0.8, "r²SCAN+rVV10": 1.79, "RPBE": 1.29}}, "free_atom": {"moment_muB": {"PBEsol": 6.0, "r²SCAN+rVV10": 6.0, "RPBE": 6.0}}, "run_times": ["r²SCAN+rVV10 relaxation of a bulk metal in the DFT code (1 atoms): 9 s on 8 vCPUs (AMD EPYC).", "r²SCAN+rVV10 relaxation of a clean slab (64 atoms): 630 s on 16 vCPUs (AMD EPYC).", "PBEsol relaxation of a bulk metal in the DFT code (1 atoms): 8 s on 8 vCPUs (AMD EPYC).", "PBEsol relaxation of a clean slab, 2 runs (64 atoms): 74 to 529 s each on 16 vCPUs (AMD EPYC, Intel Xeon).", "search for sites and paths on the learned potential PET-OMat-S v1.0.0 (65 atoms): 134 s on 8 vCPUs (Intel Xeon).", "PBEsol single points that steer the search in the DFT code, 8 runs (65 atoms): 230 to 628 s each on 16 vCPUs (AMD EPYC, Intel Xeon).", "search for sites and paths on the learned potential PET-OMat-S v1.0.0, corrected to the DFT points so far, 3 runs (65 atoms): 180 to 292 s each on 8 vCPUs (AMD EPYC, Intel Xeon).", "PBEsol points that settle a minimum, and its search for lower states, in the DFT code, 2 runs (65 atoms): 1,727 to 1,740 s each on 16 vCPUs (Intel Xeon).", "PBEsol points that settle a saddle, and its search for lower states, in the DFT code, 2 runs (65 atoms): 1,682 to 4,424 s each on 16 vCPUs (Intel Xeon).", "PBEsol single point of a clean slab, with the search for lower states, in the DFT code (64 atoms): 520 s on 16 vCPUs (AMD EPYC).", "PBEsol states of a free atom in the DFT code (1 atoms): 10 s on 8 vCPUs (AMD EPYC).", "PBEsol single points for the adatom's vibrations in the DFT code, 2 runs (65 atoms): 461 to 657 s each on 16 vCPUs (Intel Xeon, Intel Xeon 6975P-C).", "r²SCAN+rVV10 single point of a clean slab, with the search for lower states, in the DFT code (64 atoms): 2,141 s on 16 vCPUs (Intel Xeon).", "r²SCAN+rVV10 states of a free atom in the DFT code (1 atoms): 32 s on 8 vCPUs (AMD EPYC).", "r²SCAN+rVV10 points that settle a minimum, and its search for lower states, in the DFT code (65 atoms): 5,507 s on 16 vCPUs (AMD EPYC).", "r²SCAN+rVV10 points that settle a saddle, and its search for lower states, in the DFT code, 2 runs (65 atoms): 3,999 to 4,227 s each on 16 vCPUs (AMD EPYC, Intel Xeon).", "RPBE relaxation of a bulk metal in the DFT code (1 atoms): 7 s on 8 vCPUs (AMD EPYC).", "RPBE relaxation of a clean slab, 2 runs (64 atoms): 203 to 4,299 s each on 16 vCPUs (Intel Xeon).", "RPBE single point of a clean slab, with the search for lower states, in the DFT code (64 atoms): 1,408 s on 16 vCPUs (Intel Xeon).", "RPBE states of a free atom in the DFT code (1 atoms): 9 s on 8 vCPUs (AMD EPYC).", "RPBE points that settle a minimum, and its search for lower states, in the DFT code (65 atoms): 739 s on 16 vCPUs (AMD EPYC).", "RPBE points that settle a saddle, and its search for lower states, in the DFT code, 2 runs (65 atoms): 1,052 to 1,895 s each on 16 vCPUs (Intel Xeon)."]}